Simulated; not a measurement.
{"formula": "SrSn4Te5", "space_group": "Immm", "property": "surface energy and band edges", "of": {"face": "(0 1 1)", "termination": "half a plane of Te, with Sn at 0.62 Å, Te at 1.22 Å, Sn at 1.83 Å, Te at 2.43 Å and Sr at 3.08 Å beneath it as cut"}, "method": {"name": "r²SCAN+rVV10 on a slab, with HSE06 for the band edges that are marked so", "program": "dft", "known_error": "In our tests on ten faces, ionisation energies were on average 0.4 eV off in HSE06 and 0.8 in r²SCAN, and up to 1.1 and 1.7 too low (MgO), and seven faces' affinities 0.3 and 0.4 eV off on average, and up to 0.9 and 1.2; the surface energy is untested."}, "notes": ["The cut leaves half of one plane on each side, and a face that ends in a whole plane can have very different values.", "The cut breaks 11.2 Sn–Te (3.20 to 3.23 Å) and 1.9 Sr–Te (3.20 Å) bonds per nm², for the two new faces together.", "The slab is bare and stoichiometric. A learned potential (PET-OMat) chose its cut and starting positions, from which r²SCAN+rVV10 relaxed it, with its middle held. A reconstruction may have been missed.", "The remaining notes are on the crystal's structure and ground state.", "The ground state's two gaps alone don't show whether spin–orbit coupling has inverted the bands.", "Without spin–orbit coupling, a narrow gap in r²SCAN+rVV10 of a compound of Sb, Te, Hg or Tl can be too wide as well as too narrow.", "With spin–orbit coupling a gap in r²SCAN+rVV10 is usually too narrow, unless the bands are inverted, so it needn't be nearer the real one than the gap without."], "caution": "Some of these results are doubtful; see the notes after them.", "values": {"surface_energy_J_per_m2": 0.41, "ionisation_energy_eV": 4.5, "electron_affinity_eV": 4.0, "ionisation_energy_hse06_eV": 4.57, "electron_affinity_hse06_eV": 3.88, "gap_at_face_eV": 0.5, "tensile_surface_stress_averaged_over_directions_N_per_m": -0.4, "outer_atoms_move_out_from_slab_middle_A": {"Te": 0.08}}, "structure": {"cell": {"a": 4.526, "b": 6.401, "c": 22.737}, "sites": [["Sr", "2a", 0, 0, 0], ["Sn", "4i", 0, 0, 0.2024], ["Sn", "4i", 0, 0, 0.3989], ["Te", "2d", 0.5, 0, 0.5], ["Te", "4j", 0.5, 0, 0.1054], ["Te", "4j", 0.5, 0, 0.3013]], "relaxed_in": "r²SCAN+rVV10", "starting_structure": "a calculated one from the Alexandria database", "slab": {"atoms": 80, "thickness_A": 24.6, "surface_cell": {"a": 9.05, "b": 12.03, "gamma": 79.2}}}, "ground_state": {"method": "r²SCAN+rVV10", "program": "dft", "energy_above_hull_meV_per_atom": 28, "magnetic_order": "none"}, "notes_on_the_results": {"notes": ["The values leave out spin–orbit coupling, which takes the crystal's gap from 0.50 to 0.32 eV, and can move both band edges. If it inverts the bands, the real face may have states that cross the gap."]}, "run_times": {"this_property": ["The learned potential PET-OMat, first guess at the structure, which DFT may not use (10 atoms): 10 s on 4 vCPUs (AMD EPYC).", "The learned potential PET-OMat, screening and relaxations of candidate slabs, 3 runs (at most 128 atoms): from 84 s (1 face) to 5.4 min (14 faces) on 16 vCPUs (AMD EPYC), summing to 8.4 min.", "r²SCAN+rVV10 relaxation in a fixed cell, 8 runs (cell with vacuum): from 44 s (40 atoms, 8 k-points, 4 steps) to 4.3 min (100 atoms, 4 k-points, 6 steps) on 16 vCPUs, summing to 15 min.", "r²SCAN+rVV10 single point, 15 runs: from 7 s (10 atoms, 110 k-points) to 4.6 min (80 atoms, 12 k-points, cell with vacuum) on 16 vCPUs, summing to 17 min.", "r²SCAN+rVV10 single point (10 atoms, 135 k-points): 30 s on 4 vCPUs (Intel Xeon).", "r²SCAN+rVV10 single point with band energies, 4 runs (cell with vacuum): from 2.5 min (50 atoms, 15 k-points, bands at 17 k-points) to 8.5 min (80 atoms, 12 k-points, bands at 14 k-points) on 16 vCPUs (Intel Xeon), summing to 22 min.", "r²SCAN+rVV10 single point with band energies (10 atoms, 64 k-points, bands at 1 k-point): 17 s on 4 vCPUs (Intel Xeon).", "HSE06 single point with band energies (10 atoms, 64 k-points, bands at 8 k-points): 31 s on 16 vCPUs (AMD EPYC).", "HSE06 single point, 4 runs (cell with vacuum): from 3.3 min (60 atoms, 3 k-points) to 11 min (60 atoms, 4 k-points) on 16 vCPUs, summing to 23 min.", "Together these used 23 vCPU-hours.", "These runs were for 4 cuts of its faces together."]}}